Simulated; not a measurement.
{"material": "amorphous SiO₂/largely crystalline HfO₂ with an oxide layer of 75% Po and 25% Ra", "family": "dipole layers between amorphous silica and largely crystalline hafnia", "design": {"dopant": "Ra", "codopant": "Po", "share": 75}, "added_cations_1e14_per_cm2": {"Po": 5.44, "Ra": 1.81}, "method": "Learned potentials made this structure. NEP89 quenched the two films, and PET-MAD relaxed them, and then, with every mass set to 25 u, melted the middle of the stack at 5000 K, held it at 3200 K for 4.5 ps, cooled it to 1400 K in 9 ps and then to 100 K, and relaxed it. r²SCAN at 500 eV (PAW, Γ point, dipole correction) then relaxed it for up to 12 steps, towards 0.12 eV/Å. Atoms tagged 0 stayed where the potentials put them, and those tagged 2 moved as one body. The undoped stacks' and crystalline oxides' values were calculated beforehand in the DFT code, with the same PAW files. A threshold shift is the vacuum step of a blank, which is the same stack with a layer of HfO₂, less this stack's.", "check_against_measurements": "This method missed its check: for six elements, differences between mean shifts were 0.32 V off, where 0.25 was allowed and predicting no change gives 0.44. That supports a large change's direction, and not its size. The other quantities are unchecked. No measured shift was compared for Po. No measured shift was compared for Ra.", "limits": "There is no silicon channel, gate metal or fixed charge, and the layer was put at the interface by hand. The potentials have no explicit long-range electrostatics. PET-MAD's energies favour large dipoles more than r²SCAN's do, so it probably exaggerates differences between layers. The slab's free faces can set its gap. The melt's height is fixed by an assumed volume for each oxide, which the added thickness mostly repeats.", "note": "This is one small glass. Its step scatters from glass to glass by 0.6 to 1.2 V, depending on the layer, so only the mean of many is a prediction. A state's shares are as the DFT code divides it among the atoms, and another division would give other shares.", "zero_of_the_shifts": "The blank only adds HfO₂ to HfO₂, which should shift nothing, yet its vacuum step lies 0.26 ± 0.05 V from that of the stack with no layer, for an unknown cause. So the zero of these shifts is unsure by about that much, and those from the blank were mostly more negative than the measured ones.", "threshold_shift_of_all_cells_V": {"mean": -1.266, "standard_error": 0.074, "cells": 126, "mean_from_the_stack_with_no_layer": -0.997}, "r2SCAN": {"vacuum_step_hafnia_less_silica_eV": -1.265, "slab_gap_eV": 3.673, "highest_filled_state_shares": {"Si": 0.01, "O": 0.84, "Hf": 0.03, "Po": 0.12, "Ra": 0.0}, "lowest_empty_state_shares": {"Si": 0.03, "O": 0.47, "Hf": 0.0, "Po": 0.49, "Ra": 0.01}, "threshold_shift_V": -0.214, "largest_force_left_eV_per_angstrom": 0.389, "dopants": {"Po": {"effective_coordination_number": 4.06, "oxygen_bond_angstrom": 2.107, "share_of_its_oxygens_on_Si": 0.61, "share_of_its_oxygens_on_Hf": 0.3}, "Ra": {"effective_coordination_number": 6.44, "oxygen_bond_angstrom": 2.958, "share_of_its_oxygens_on_Si": 0.4, "share_of_its_oxygens_on_Hf": 0.67}}, "Si_O_Si_bridges": 38, "oxygens_on_one_Si": 21, "O_O_bonds": 0}, "structure_from_the_learned_potentials": {"cell_angstrom": [10.5, 10.5, 30.0], "elements": "Si O Si O O O O O O Si O O Si O O O Si O O O Si O O O Si O O O O O Si O Si Si Si Si Si Si O O O O O Si Si O O O Si O O Si O Si Si O O Si O Si O O O O Si O O O O O Si O O Hf O O O O O O O O Hf Hf O Hf O O Hf O O O O O O O O O Hf Hf Hf Hf Hf Hf Hf O Hf O O O O O Hf Hf Hf Hf O O O Hf O O O Hf O O O Hf O O O O O Hf Hf O O O O Hf O Hf O O Po Ra O Po O Po O O O O O Po O O Po O O Ra O Po O O", "tags": "0010100110000100011111110000010100001110001101101101011001100100011011102112212211121121212121122212121112211112112122112222112222121221121212211111111111111111111111", "positions_angstrom": [[4.132, 8.754, 6.009], [2.688, 8.373, 5.308], [4.221, 10.394, 14.22], [7.721, 10.191, 6.37], [7.016, 5.332, 15.751], [3.812, 10.216, 6.617], [1.936, 1.716, 6.128], [2.378, 1.089, 11.125], [5.851, 7.23, 11.547], [5.612, 3.394, 6.721], [0.353, 2.418, 8.218], [10.269, 0.332, 6.724], [8.254, 7.881, 8.545], [9.414, 3.087, 10.333], [8.756, 3.938, 7.98], [3.432, 5.638, 8.428], [9.342, 2.672, 8.811], [2.134, 8.441, 17.194], [3.476, 6.392, 12.261], [8.671, 3.013, 12.746], [4.524, 6.467, 11.034], [7.029, 3.457, 10.761], [6.726, 2.101, 16.98], [1.35, 6.49, 10.09], [0.407, 1.832, 6.679], [3.043, 1.366, 8.397], [9.001, 9.326, 8.528], [4.945, 4.82, 6.298], [0.233, 7.231, 5.629], [1.634, 9.011, 11.33], [9.237, 6.753, 6.067], [3.767, 7.465, 9.981], [8.638, 3.799, 6.353], [2.546, 6.866, 9.052], [3.883, 5.871, 6.872], [1.753, 7.31, 6.155], [8.573, 9.194, 13.486], [5.984, 4.331, 14.974], [4.641, 2.358, 10.366], [9.83, 2.774, 5.852], [2.514, 5.866, 5.977], [5.71, 3.415, 8.325], [4.503, 9.31, 15.459], [2.826, 6.917, 17.279], [7.04, 8.724, 6.151], [7.938, 5.558, 11.826], [4.029, 10.182, 10.254], [8.46, 1.379, 8.333], [5.619, 3.619, 9.947], [5.624, 0.609, 13.963], [4.424, 7.41, 6.897], [7.434, 7.035, 11.441], [5.634, 8.903, 5.347], [8.621, 4.081, 11.459], [2.89, 9.998, 11.458], [9.16, 6.843, 7.69], [8.917, 5.226, 5.64], [3.555, 1.232, 9.934], [7.986, 7.25, 9.95], [3.354, 1.25, 6.829], [6.888, 8.104, 7.673], [3.643, 9.734, 12.857], [7.098, 3.296, 6.056], [4.581, 2.198, 6.317], [8.854, 0.055, 7.483], [4.846, 3.742, 16.012], [4.228, 1.526, 17.441], [1.863, 7.658, 7.774], [8.066, 8.274, 12.245], [4.984, 5.026, 10.432], [5.241, 2.745, 17.211], [8.114, 7.74, 5.405], [9.177, 1.509, 24.638], [4.247, 10.261, 20.569], [8.069, 5.027, 21.071], [6.368, 1.506, 24.688], [9.178, 5.011, 24.636], [8.074, 8.469, 20.984], [1.438, 3.258, 22.877], [3.933, 8.507, 24.639], [8.25, 10.023, 18.942], [0.286, 3.337, 18.784], [1.564, 8.56, 19.475], [10.472, 10.256, 24.265], [2.741, 3.291, 19.079], [4.132, 3.26, 20.523], [3.928, 1.514, 24.634], [5.37, 4.907, 20.871], [7.805, 1.508, 23.166], [6.835, 3.039, 14.422], [3.969, 6.757, 22.68], [0.685, 3.648, 14.495], [9.184, 8.509, 24.639], [6.808, 8.22, 17.191], [8.377, 0.31, 13.204], [3.925, 5.011, 24.64], [6.367, 5.007, 24.69], [3.963, 3.264, 22.68], [6.836, 5.033, 19.441], [5.222, 6.758, 24.265], [3.033, 0.073, 16.834], [2.557, 5.009, 23.164], [9.464, 3.295, 20.509], [9.502, 6.772, 20.58], [4.281, 6.707, 20.602], [6.688, 3.258, 22.876], [10.475, 6.758, 24.261], [2.822, 1.493, 20.982], [5.387, 3.582, 18.669], [8.131, 1.452, 20.999], [5.655, 10.089, 18.992], [9.214, 3.257, 22.682], [1.513, 4.987, 19.174], [1.512, 1.572, 19.183], [7.805, 5.008, 23.165], [6.802, 8.347, 19.282], [9.217, 10.256, 22.681], [1.118, 5.008, 24.687], [8.178, 6.655, 19.039], [9.51, 10.217, 20.582], [1.118, 1.507, 24.692], [6.374, 8.509, 24.691], [6.691, 10.257, 22.873], [5.218, 3.258, 24.263], [1.334, 6.655, 13.614], [5.32, 1.564, 20.598], [6.693, 6.759, 22.879], [5.225, 10.256, 24.264], [1.441, 10.258, 22.877], [3.968, 10.255, 22.682], [0.122, 8.503, 20.961], [9.218, 6.759, 22.679], [3.023, 6.867, 18.958], [2.56, 8.509, 23.165], [2.554, 1.508, 23.166], [3.051, 0.728, 14.939], [2.801, 5.086, 20.921], [1.444, 6.76, 22.871], [5.341, 8.471, 20.792], [10.468, 3.257, 24.265], [0.094, 4.999, 20.702], [7.81, 8.508, 23.166], [1.125, 8.506, 24.688], [2.848, 8.496, 21.037], [6.934, 1.742, 12.806], [9.823, 8.269, 16.446], [5.647, 6.651, 19.073], [0.667, 3.005, 12.632], [8.159, 3.523, 18.984], [2.976, 5.24, 13.872], [2.927, 10.235, 19.031], [5.151, 5.078, 13.81], [10.218, 4.714, 11.923], [2.562, 3.843, 12.459], [1.436, 1.083, 17.215], [0.545, 7.326, 11.899], [4.152, 6.741, 16.419], [0.384, 10.129, 19.06], [6.933, 1.25, 19.102], [10.123, 8.819, 13.715], [0.415, 6.898, 19.038], [9.214, 3.518, 16.269], [1.803, 5.659, 17.165], [5.929, 7.64, 15.523], [0.077, 1.555, 20.641], [7.763, 8.766, 14.828]]}, "structure_after_r2SCAN": {"cell_angstrom": [10.5, 10.5, 30.0], "elements": "Si O Si O O O O O O Si O O Si O O O Si O O O Si O O O Si O O O O O Si O Si Si Si Si Si Si O O O O O Si Si O O O Si O O Si O Si Si O O Si O Si O O O O Si O O O O O Si O O Hf O O O O O O O O Hf Hf O Hf O O Hf O O O O O O O O O Hf Hf Hf Hf Hf Hf Hf O Hf O O O O O Hf Hf Hf Hf O O O Hf O O O Hf O O O Hf O O O O O Hf Hf O O O O Hf O Hf O O Po Ra O Po O Po O O O O O Po O O Po O O Ra O Po O O", "tags": "0010100110000100011111110000010100001110001101101101011001100100011011102112212211121121212121122212121112211112112122112222112222121221121212211111111111111111111111", "positions_angstrom": [[4.132, 8.754, 6.009], [2.688, 8.373, 5.308], [4.109, 10.196, 14.178], [7.721, 10.191, 6.37], [6.692, 5.232, 15.676], [3.812, 10.216, 6.617], [1.936, 1.716, 6.128], [2.449, 0.986, 11.135], [5.866, 7.195, 11.529], [5.612, 3.394, 6.721], [0.353, 2.418, 8.218], [10.269, 0.332, 6.724], [8.254, 7.881, 8.545], [9.378, 3.058, 10.332], [8.756, 3.938, 7.98], [3.432, 5.638, 8.428], [9.342, 2.672, 8.811], [1.944, 7.937, 17.051], [3.617, 6.321, 12.382], [8.628, 2.851, 12.707], [4.533, 6.412, 11.06], [6.999, 3.413, 10.781], [6.582, 1.414, 16.888], [1.357, 6.477, 10.097], [0.407, 1.832, 6.679], [3.043, 1.366, 8.397], [9.001, 9.326, 8.528], [4.945, 4.82, 6.298], [0.233, 7.231, 5.629], [1.647, 8.957, 11.396], [9.237, 6.753, 6.067], [3.752, 7.425, 10.035], [8.638, 3.799, 6.353], [2.546, 6.866, 9.052], [3.883, 5.871, 6.872], [1.753, 7.31, 6.155], [8.512, 9.004, 13.561], [5.885, 3.994, 14.974], [4.666, 2.284, 10.357], [9.83, 2.774, 5.852], [2.514, 5.866, 5.977], [5.71, 3.415, 8.325], [4.416, 9.081, 15.37], [2.67, 6.432, 17.138], [7.04, 8.724, 6.151], [7.903, 5.519, 11.837], [4.034, 10.097, 10.135], [8.46, 1.379, 8.333], [5.608, 3.573, 9.951], [5.327, 0.727, 14.059], [4.424, 7.41, 6.897], [7.444, 7.002, 11.418], [5.634, 8.903, 5.347], [8.54, 3.997, 11.492], [2.96, 9.881, 11.394], [9.16, 6.843, 7.69], [8.917, 5.226, 5.64], [3.579, 1.167, 9.914], [7.991, 7.202, 9.927], [3.354, 1.25, 6.829], [6.888, 8.104, 7.673], [3.832, 9.565, 12.709], [7.098, 3.296, 6.056], [4.581, 2.198, 6.317], [8.854, 0.055, 7.483], [4.822, 3.301, 16.007], [4.026, 1.016, 17.245], [1.863, 7.658, 7.774], [8.08, 8.291, 12.158], [4.959, 4.978, 10.428], [5.143, 2.152, 17.087], [8.114, 7.74, 5.405], [9.07, 0.966, 24.516], [4.127, 9.728, 20.441], [7.953, 4.482, 20.928], [6.261, 0.963, 24.566], [9.071, 4.468, 24.514], [7.96, 7.937, 20.863], [1.331, 2.715, 22.754], [3.826, 7.964, 24.517], [8.129, 9.504, 18.815], [0.187, 2.793, 18.679], [1.442, 8.04, 19.354], [10.365, 9.713, 24.143], [2.644, 2.749, 18.978], [4.043, 2.712, 20.411], [3.821, 0.971, 24.512], [5.267, 4.366, 20.719], [7.698, 0.965, 23.043], [6.978, 2.824, 14.572], [3.862, 6.214, 22.557], [0.767, 3.335, 14.348], [9.077, 7.966, 24.516], [6.649, 7.769, 17.092], [8.255, 0.158, 13.547], [3.818, 4.468, 24.518], [6.26, 4.464, 24.567], [3.856, 2.722, 22.557], [6.747, 4.488, 19.295], [5.115, 6.215, 24.143], [2.807, -0.437, 16.663], [2.45, 4.466, 23.041], [9.342, 2.749, 20.391], [9.398, 6.237, 20.466], [4.174, 6.174, 20.469], [6.581, 2.715, 22.753], [10.368, 6.215, 24.138], [2.708, 0.937, 20.865], [5.318, 2.947, 18.573], [8.028, 0.927, 20.887], [5.518, 9.563, 18.888], [9.107, 2.714, 22.559], [1.403, 4.441, 19.064], [1.407, 1.028, 19.103], [7.698, 4.465, 23.042], [6.667, 7.837, 19.18], [9.11, 9.713, 22.559], [1.011, 4.466, 24.564], [8.078, 6.141, 18.909], [9.378, 9.686, 20.459], [1.011, 0.964, 24.57], [6.267, 7.966, 24.568], [6.584, 9.714, 22.751], [5.11, 2.715, 24.141], [1.34, 6.475, 13.546], [5.201, 1.024, 20.507], [6.586, 6.216, 22.756], [5.118, 9.713, 24.141], [1.334, 9.715, 22.754], [3.861, 9.712, 22.56], [0.006, 7.97, 20.838], [9.111, 6.216, 22.556], [2.946, 6.412, 18.796], [2.453, 7.966, 23.043], [2.447, 0.966, 23.044], [2.737, 0.288, 14.783], [2.692, 4.578, 20.777], [1.337, 6.217, 22.749], [5.232, 7.925, 20.693], [10.361, 2.714, 24.143], [-0.018, 4.456, 20.583], [7.702, 7.965, 23.044], [1.018, 7.964, 24.566], [2.734, 7.974, 20.904], [6.888, 1.591, 12.95], [9.568, 7.476, 16.492], [5.545, 6.112, 18.944], [0.633, 2.923, 12.437], [8.047, 2.937, 18.846], [2.923, 5.002, 13.759], [2.796, 9.726, 18.878], [5.034, 4.454, 13.683], [10.136, 4.641, 11.954], [2.451, 3.82, 12.174], [1.216, 0.634, 17.091], [0.542, 7.277, 11.91], [3.934, 6.339, 16.156], [0.262, 9.606, 18.952], [6.807, 0.742, 18.982], [10.061, 8.64, 13.766], [0.321, 6.353, 18.939], [9.576, 2.269, 16.136], [1.69, 5.141, 17.054], [5.797, 7.257, 15.412], [-0.024, 1.023, 20.537], [7.643, 8.332, 14.75]]}, "run_times": ["melt and quench of 2 cells with the learned potential PET-MAD, 64 runs (166 atoms): 2,063 to 6,003 s each on 4 vCPUs (AMD EPYC, Intel Xeon).", "r²SCAN relaxation, 128 runs (166 atoms): 557 to 3,109 s each on 16 vCPUs (AMD EPYC, Intel Xeon).", "HSE06 single point, 4 runs (166 atoms): 847 to 1,569 s each on 16 vCPUs (AMD EPYC, Intel Xeon)."]}